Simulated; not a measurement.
{"formula": "CeIr3Si2", "space_group": "P6/mmm", "property": "relaxed structure and formation energy", "method": {"name": "r²SCAN", "program": "our DFT code", "known_error": "On alloys and other crystals with few anions or none in our tests, it missed measured formation enthalpies by 0.05 eV per atom and volumes by 1.5% on average. Its competing phases and elements may have used any of our builds. Put on one zero, their energies agreed within 0.13 meV per atom in nine of ten, but about one magnetic run in fifty ended in another state."}, "notes": ["A learned potential took the relaxation's first steps, and DFT finished it. No distortion of lower symmetry was looked for, except any that an order of spins or orbitals brings, so the crystal may be unstable against one.", "The values with spin–orbit coupling rest on a further run, with no atom moved and the spins started along c. All the others leave it out. In our tests on six compounds, our DFT code and VASP differed by 0.01 eV per atom on average in the coupling's effect on the formation energy.", "The hull is built from a list of measured and predicted phases of these elements, in the same method. Most of those were relaxed by a learned potential and then loosely by DFT, which in a few left the potential's cell as it was.", "In our tests the cohesive energies of 22 transition metals missed by 0.4 eV per atom on average, and a compound carries its elements' errors in proportion.", "The states at the Fermi level are averaged over about 0.1 eV.", "The formation energy is relative to fcc Ce, fcc Ir and diamond Si.", "A real form can lie above another if it is made at high pressure or temperature. DFT can also misrank two forms, as r²SCAN puts rutile above anatase, and hcp Co above bcc.", "r²SCAN leaves the 4f electron of trivalent Ce at the Fermi level, which can make an insulator a metal. A partly filled 4f shell has several states in r²SCAN, and a calculation can end in one that is up to 0.1 eV per atom above the lowest.", "r²SCAN can give a metal moments that are too large, or that the real one lacks, and can choose the wrong order.", "The moment on Ce is the spin alone, without the orbital moment, which opposes the spin and is usually larger."], "structure": {"cell": {"a": 5.596, "c": 3.664}, "sites": [["Ce", "1a", 0, 0, 0], ["Ir", "3g", 0.5, 0, 0.5], ["Si", "2c", "1/3", "2/3", 0]], "relaxed_in": "r²SCAN", "before_relaxation": {"source": "a calculated one from the Materials Project", "space_group": "P6/mmm", "cell": {"a": 5.526, "c": 3.659}, "sites": [["Ce", "1a", 0, 0, 0], ["Ir", "3g", 0.5, 0, 0.5], ["Si", "2c", "1/3", "2/3", 0]]}}, "values": {"formation_energy_eV_per_atom": -0.988, "energy_above_hull_meV_per_atom": 63, "cohesive_energy_eV_per_atom": 6.77, "band_gap_eV": 0.0, "states_at_fermi_level_per_eV_per_atom": 0.62, "unenhanced_sommerfeld_coefficient_mJ_per_K2_per_mol_of_atoms": 1.46, "density_g_per_cm3": 12.92, "volume_Å3_per_atom": 16.56, "magnetic_order": "antiferromagnetic", "kind_of_order_is_decided_in_this_method": true, "net_moment_μB_per_formula_unit": 0.0, "formation_energy_with_spin_orbit_eV_per_atom": -0.966, "band_gap_with_spin_orbit_eV": 0.0, "states_at_fermi_level_with_spin_orbit_per_eV_per_atom": 0.65, "dimensions_of_bonding": 3, "is_polar": false, "nearest_neighbours_Å": {"Ir–Si": 2.44, "Ce–Si": 3.23}, "neighbours": {"Ce": "6 Si at 3.23 Å, 12 Ir at 3.34 Å and 2 Ce at 3.66 Å", "Ir": "4 Si at 2.44 Å, 4 Ir at 2.80 Å and 4 Ce at 3.34 Å", "Si": "6 Ir at 2.44 Å, 3 Ce at 3.23 Å and 3 Si at 3.23 Å"}, "lowest_mixture_of_other_formulas": [{"formula": "Ce4Ir13Si9", "space_group": "Pmmn", "share_of_atoms": 0.867, "formation_energy_eV_per_atom": -1.046, "structure_is_by_analogy": true}, {"formula": "CeIr2Si", "space_group": "I4_1/amd", "share_of_atoms": 0.133, "formation_energy_eV_per_atom": -1.086, "structure_is_from": "the Materials Project"}], "energy_above_that_mixture_meV_per_atom": 63}, "measured": ["Measured on CeSi2Ir3 (Imma): volume 16.33 Å³/atom (diffraction)."], "notes_on_the_results": {"notes": ["Another structure of this formula, a measured one (COD 1008679) in space group Imma, lies 35 meV per atom below the crystal. That structure has a formation energy of −1.024 eV per atom and 16.3 Å³ per atom, and is listed with 12 atoms in its primitive cell. On its own mesh of k-points, that structure's gap is zero in r²SCAN.", "The relaxed crystal is itself among the listed phases, one from the Materials Project, and the Materials Project or the COD lists a sample in its space group."]}, "run_times": {"relaxation_and_ground_state": ["The learned potential PET-MAD, first guess at the structure, which DFT may not use (6 atoms): 11 s on 4 vCPUs (AMD EPYC).", "Our DFT code, r²SCAN single point, 7 runs (spin-polarised): from 19 s (6 atoms, 96 k-points) to 78 s (6 atoms, 1,134 k-points) on 4 vCPUs (AMD EPYC), summing to 4.6 min.", "Our DFT code, r²SCAN single point, 6 runs (spin-polarised): from 50 s (24 atoms, 147 k-points, light settings) to 7.1 min (24 atoms, 576 k-points) on 16 vCPUs (AMD EPYC), summing to 12 min.", "Our DFT code, r²SCAN relaxation, 5 runs (spin-polarised): from 35 s (6 atoms, 490 k-points, 5 steps) to 17 min (24 atoms, 576 k-points, 4 steps) on 16 vCPUs (AMD EPYC), summing to 23 min.", "Our DFT code, r²SCAN single point (6 atoms, 539 k-points, light settings): 5 s on 4 vCPUs (AMD EPYC).", "Our DFT code, r²SCAN single point (24 atoms, 144 k-points, spin-polarised, light settings): 39 s on 16 vCPUs (AMD EPYC).", "Our DFT code, r²SCAN single point with band energies (24 atoms, 576 k-points, bands at 181 k-points, spin-polarised): 8.2 min on 16 vCPUs (AMD EPYC).", "Our DFT code, r²SCAN single point with density of states (24 atoms, 50 k-points, 400-point k-mesh for the density of states, spin-polarised): 54 s on 16 vCPUs (AMD EPYC).", "Our DFT code, r²SCAN+SOC single point with density of states (24 atoms, 50 k-points, 400-point k-mesh for the density of states): 2.5 min on 16 vCPUs (AMD EPYC).", "Together these used 13 vCPU-hours."]}}